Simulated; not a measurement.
{"formula": "Li4PbCoO6", "space_group": "C2", "property": "a calculation that gave no result", "of": {"calculation": "magnetocrystalline anisotropy", "settings": {"functional": "r2SCAN", "self-consistent": false}}, "method": {"name": "magnetocrystalline anisotropy, for the crystal as relaxed in r²SCAN+U (U = 2.3 eV on Co)", "program": "dft"}, "notes": ["The remaining notes are on the crystal's structure and ground state.", "In our tests on oxides, the gap in r²SCAN with a U missed measured ones by 0.5 eV on average, and was about as often too wide as too narrow.", "r²SCAN+U can choose the wrong magnetic order, or give one to a crystal that really has none."], "structure": {"cell": {"a": 5.179, "b": 9.178, "c": 5.069, "beta": 108.09}, "sites": [["Li", "2a", 0, 0, 0], ["Li", "2a", 0, 0.2827, 0], ["Li", "2a", 0, 0.6147, 0], ["Li", "2b", 0, 0.4688, 0.5], ["Pb", "2b", 0, 0.8033, 0.5], ["Co", "2b", 0, 0.1335, 0.5], ["O", "4c", 0.2298, 0.1333, 0.2739], ["O", "4c", 0.2164, 0.2793, 0.7316], ["O", "4c", 0.2201, 0.9866, 0.7323]], "relaxed_in": "r²SCAN+U (U = 2.3 eV on Co)", "starting_structure": "a calculated one from the Open Quantum Materials Database"}, "ground_state": {"method": "r²SCAN+U", "program": "dft", "energy_above_hull_meV_per_atom": 30, "magnetic_order": "antiferromagnetic"}, "notes_on_the_results": {"notes": ["The anisotropy is not settled, since second variation comes out unstable, and self-consistent runs alone aren't made for an order of so low a symmetry. The finest k-mesh has 72 points, with a smearing of 0.05 eV. An unstable response may be the method's fault, or the calculated collinear order may be no minimum."]}, "run_times": {"this_calculation": ["r²SCAN single point with force-theorem magnetic anisotropy, stopped by an error, 3 runs (24 atoms, 60 k-points, spin-polarised): 3.0 to 5.1 min each on 16 vCPUs (Intel Xeon), summing to 12 min.", "r²SCAN single point, 2 runs (24 atoms, spin-polarised): 3.4 min (60 k-points) and 4.0 min (72 k-points) on 16 vCPUs (Intel Xeon).", "pymatgen, Ewald sums of magnetic dipoles: 1 s on 4 vCPUs (AMD EPYC).", "Together these used 5.2 vCPU-hours."]}}